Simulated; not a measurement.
{"formula": "Ba4SrIn6", "space_group": "P-6m2", "property": "orbital make-up of the electronic states", "method": {"name": "r²SCAN, with Löwdin's projections of the states", "program": "our DFT code", "known_error": "In our tests on 61 crystals, our DFT code and VASP agreed within 0.05 eV on a centre and 1 point on a share nine times in ten, but another choice of orbitals often changes a share by 10 to 60% of itself, and typically moves a centre by 0.1 eV, or by 0.3 for an early metal's d and 0.7 for a metal's p."}, "notes": ["Our DFT code projects the states on free atoms' orbitals, made orthogonal by Löwdin's method, and our own script averages over energy, so counts and shares are approximate."], "caution": "Some of these results are doubtful; see the notes after them.", "structure": {"cell": {"a": 6.348, "c": 11.373}, "sites": [["Ba", "2g", 0, 0, 0.3242], ["Ba", "2h", "1/3", "2/3", 0.1963], ["Sr", "1e", "2/3", "1/3", 0], ["In", "1a", 0, 0, 0], ["In", "2i", "2/3", "1/3", 0.2972], ["In", "3k", 0.4915, 0.5085, 0.5]], "relaxed_in": "r²SCAN", "starting_structure": "a calculated one from the Open Quantum Materials Database"}, "values": {"filled_shells": null, "shares_at_the_fermi_level_percent": null}, "ground_state": {"method": "r²SCAN", "program": "our DFT code", "energy_above_hull_meV_per_atom": 45, "magnetic_order": "antiferromagnetic"}, "notes_on_the_results": {"notes": ["A run for this analysis departs from the ground state's: a moment differs by 0.19 μB. So one of the two isn't converged, or they are in different states. For that reason its figures, which follow, don't count as the crystal's values. Filled states per atom, of the shells that this analysis covers, with their centre, and in brackets their mean energies around the 10% and the 90% mark: Ba 5p, 6.0 electrons at −14.34 eV (−14.76 to −13.96); In 5s, 1.3 electrons at −5.07 eV (−7.87 to −2.63); In 5p, 2.7 electrons at −1.76 eV (−6.58 to −0.24). Energies are from the Fermi level, and states are counted down to −17 eV. A shell may have gaps between its marks, and a little weight in a distant band can pull either one far out.", "A run for this analysis departs from the ground state's: a moment differs by 0.19 μB. So one of the two isn't converged, or they are in different states. For that reason its figures, which follow, don't count as the crystal's values. States at the Fermi level, per eV and per atom of each element: Ba 5d 0.478, Sr 4d 0.553, In 5s 0.023 and In 5p 0.525. So the states there are 31% Ba 5d, 9% Sr 4d, 2% In 5s, 52% In 5p and 6% in other orbitals. The d shells of Ba and Sr are wide enough to take in part of their neighbours' states, so their shares can be too high. All the states, of both spins, per eV and atom: 0.553 at the Fermi level. Below it they average 0.854 over 0.3 eV and 0.725 over 1.5 eV, and above it 0.511 and 0.591. Within 1.5 eV of the Fermi level, and averaged over about 0.1 eV, that density is highest (1.06) at −1.10 eV, and stays above half of that from −1.53 to −0.88 eV, which reaches beyond those 1.5 eV. It is lowest (0.25) at +0.40 eV.", "The remaining notes are on the crystal's structure and ground state.", "Only some starts reach its moments, and DFT often gives such a metal moments that the real one lacks, so this one's may not be real."]}, "run_times": {"this_property": ["Our DFT code, r²SCAN single point with density of states, 8 runs (22 atoms, 432-point k-mesh for the density of states, spin-polarised): from 3.1 min (147 k-points) to 4.5 min (300 k-points) on 16 vCPUs (AMD EPYC), summing to 32 min.", "Of these, the runs added for the analysis of the shells (methods run: r²SCAN) used 4.3 vCPU-hours.", "Of these, the runs added for the analysis of the Fermi level (methods run: r²SCAN) used 4.1 vCPU-hours.", "A calculation may also rest on runs that weren't added for it."]}}